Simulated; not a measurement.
{"formula": "Ba2PrNbO6", "space_group": "P2_1/c", "property": "relaxed structure and formation energy", "method": {"name": "r²SCAN", "program": "our DFT code", "known_error": "On compounds of trivalent lanthanides with 4f in the core in our tests, it missed measured volumes by 1.5% and five formation enthalpies by 0.1 eV per atom on average. Its competing phases and elements may have used one too. Put on one zero, their energies agreed within 0.13 meV per atom in nine of ten, but about one magnetic run in fifty ended in another state."}, "notes": ["A learned potential took the relaxation's first steps, and DFT finished it. No distortion of lower symmetry was looked for, except any that an order of spins or orbitals brings, so the crystal may be unstable against one.", "The hull is built from a list of measured and predicted phases of these elements, in the same method. Most of those were relaxed by a learned potential and then loosely by DFT, which in a few left the potential's cell as it was.", "A label such as O1 counts that element's sites, in the structure's order.", "The formation energy is relative to bcc Ba, double hcp Pr, bcc Nb and O₂ molecules.", "Pr is calculated as trivalent, with its 4f electrons held in the core, so their moment and levels are left out. Its PAW file is pslibrary's, regenerated with an added f projector that was set by agreement with VASP.", "Holding 4f in the core leaves false steps in formation energy from one lanthanide to the next. In our tests against measurement, and relative to La₂O₃, the sesquioxides in plain r²SCAN are bound too weakly by 0.4 eV for each Pr, 0.25 for Nd and 0.1 for Sm, and too strongly by up to 0.1 for Tb to Er and 0.2 for Tm. Gd's and Lu's, with 4f in the valence, are 0.15 and 0.2 too weak on that scale. The steps are smaller in alloys. The energy above the hull mostly cancels these steps. A frozen 4f shell overstates the lanthanides' contraction. In our r²SCAN tests against measured cells, insulators' volumes were typically 2% too large with Pr or Nd and 1 to 2% too small with Dy to Tm, against 0.5% too large with Y, La or Lu. Pr's filled 4f level can really lie above the anions' bands, and narrow the gap greatly. Pr₂O₃'s measured optical gap is 3.9 eV (quoted by Boust et al., arXiv:2110.00400), while in our test HSE06 gave 5.3 with Pr's 4f shell frozen.", "The gap in r²SCAN is usually too narrow, unless a real 4f level lies inside it."], "values": {"formation_energy_eV_per_atom": -3.266, "energy_above_hull_meV_per_atom": 0, "band_gap_eV": 3.54, "gap_is_direct": false, "least_direct_gap_eV": 3.61, "density_g_per_cm3": 6.25, "volume_Å3_per_atom": 16.06, "magnetic_order_without_4f_moments": "none", "dimensions_of_bonding": 3, "is_polar": false, "nearest_neighbours_Å": {"Nb–O": 2.0, "Pr–O": 2.37, "Ba–O": 2.7}, "neighbours": {"Ba": "12 O at 2.70 to 3.46 Å [distorted BaO₁₂ cuboctahedron]", "Pr": "6 O (4 at 2.37 and 2 at 2.38 Å) [PrO₆ octahedron]", "Nb": "6 O at 2.00 Å [NbO₆ octahedron]", "O1": "1 Nb at 2.00 Å, 1 Pr at 2.38 Å and 3 Ba (1 at 2.70, 1 at 3.03 and 1 at 3.13 Å)", "O2": "1 Nb at 2.00 Å, 1 Pr at 2.37 Å and 4 Ba (2 at 2.80 to 2.82 and 2 at 3.30 to 3.32 Å)", "O3": "1 Nb at 2.00 Å, 1 Pr at 2.37 Å and 4 Ba (2 at 2.77 to 2.86 and 2 at 3.22 to 3.40 Å)"}, "shortest_distances_of_other_pairs_Å": {"Ba–Nb": 3.69, "Ba–Pr": 3.71}, "lowest_mixture_of_other_formulas": [{"formula": "Ba4Nb2O9", "space_group": "P6_3/m", "share_of_atoms": 0.75, "formation_energy_eV_per_atom": -3.145, "structure_is_from": "the Materials Project"}, {"formula": "Pr2O3", "space_group": "Ia-3", "share_of_atoms": 0.25, "formation_energy_eV_per_atom": -3.548, "structure_is_from": "the Materials Project"}], "energy_above_that_mixture_meV_per_atom": -20}, "measured": ["Measured on PrBa2NbO6 (Fm-3m): density 6.462 g/cm³.", "Measured: volume 15.77 Å³/atom (diffraction)."], "structure": {"cell": {"a": 6.144, "b": 6.085, "c": 10.512, "beta": 125.21}, "sites": [["Ba", "4e", 0.2579, 0.0051, 0.7517], ["Pr", "2a", 0, 0, 0], ["Nb", "2d", 0.5, 0, 0.5], ["O", "4e", 0.2033, 0.0033, 0.2726], ["O", "4e", 0.3048, 0.7247, 0.0377], ["O", "4e", 0.3182, 0.2619, 0.0379]], "relaxed_in": "r²SCAN", "before_relaxation": {"source": "a calculated one from the Materials Project", "space_group": "P2_1/c", "cell": {"a": 6.182, "b": 6.155, "c": 10.631, "beta": 125.16}, "sites": [["Ba", "4e", 0.2567, 0.0151, 0.7511], ["Pr", "2a", 0, 0, 0], ["Nb", "2d", 0.5, 0, 0.5], ["O", "4e", 0.2056, 0.0096, 0.2707], ["O", "4e", 0.2868, 0.7127, 0.0344], ["O", "4e", 0.3263, 0.2486, 0.0356]]}}, "notes_on_the_results": {"notes": ["Through its 12 O, Ba shares faces with 6 Ba, 4 Pr and 4 Nb, and corners with 12 Ba. Through its 6 O, Pr shares faces with 8 Ba, and corners with 6 Nb. Through its 6 O, Nb shares faces with 8 Ba, and corners with 6 Pr.", "Another structure of this formula, one from the Materials Project in space group R-3, lies 1 meV per atom above the crystal, which counts as a tie, and has nearly the same volume.", "No moments survive from a start with parallel spins.", "The band gap is indirect, from the zone-boundary point k = (0.5, 0, 0) to Γ. The least direct gap lies at Γ. Here k is in the reciprocal axes of the conventional cell."]}, "run_times": {"relaxation_and_ground_state": ["The learned potential PET-OMat, first guess at the structure, which DFT may not use (20 atoms): 8 s on 4 vCPUs (AMD EPYC).", "Our DFT code, r²SCAN single point (20 atoms, 36 k-points, spin-polarised): 34 s on 4 vCPUs (AMD EPYC).", "Our DFT code, r²SCAN relaxation, 2 runs (20 atoms): 13 s (108 k-points, 2 steps) and 27 s (36 k-points, 11 steps) on 16 vCPUs (AMD EPYC).", "Our DFT code, r²SCAN single point with band energies, 3 runs (20 atoms, 36 k-points): from 10 s (bands at 23 k-points) to 15 s (bands at 58 k-points) on 16 vCPUs (AMD EPYC), summing to 39 s.", "Our DFT code, r²SCAN single point with band energies (20 atoms, 36 k-points, bands at 15 k-points): 18 s on 4 vCPUs (AMD EPYC).", "Together these used 25 vCPU-minutes."]}}